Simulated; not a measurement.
{"film": "amorphous In–Zn oxide (In:Zn = 1:1)", "defect": "one added H", "method": "Plane-wave PAW DFT in VASP 6.6.1, with the potentials In_d, Ga_d_GW, Zn, O and H, at 450 eV, in a periodic amorphous cell of about 72 metal atoms, made self-consistent at the one k-point (¼, ¼, ¼). Each run begins with a rough one in PBEsol, which in a charged cell gives a BRMIX warning, as it starts from neutral atoms. Every run is a single point at a structure that r²SCAN relaxed in our DFT code, in a cell that a learned potential had quenched. A defect's structure is a minimum from a search about one site. It needn't be the lowest there, nor its charge the stable one. The cell has one defect for about 100 O, and a uniform background cancels any charge. Its O are matched to the perfect film's by the least movement, which also names any vacant site, and a distance from the defect is from the nearest of that site and its H. r²SCAN and LAK are meta-GGAs, and HSE06 is a screened hybrid. A quadrupole coupling, as NMR sees it, is C_Q = eQV_zz/h, where V_zz is the largest principal value in size of the electric field gradient at the nucleus, with the atoms at rest and no spin. η is that tensor's asymmetry, from 0 to 1, and near 1 the sign of C_Q means little. Q is 2.85783 for ²H, −25.58 for ¹⁷O, 772 for ¹¹⁵In, 107 for ⁷¹Ga and 122 for ⁶⁷Zn, in mb (Pyykkö, Mol. Phys. 116, 1328, 2018), the last good to 8%. The cores are frozen, so their polarisation is left out. The atoms described are any H, any hydroxyl's O, the nearest metal to any H on metal and, where electrons are trapped, the nearby metal or pair of metals whose spheres gain most s electrons in r²SCAN. Beside an H, those must also match the metals that hold the electrons in our DFT code. If that leaves no O or no metal, the most changed one is added, which is that within 4 Å whose 1s level the defect moves most, up or down. In, Ga and Zn count as bonded to O within 2.65, 2.35 and 2.5 Å, and to H within 2.45, 2.2 and 2.25, and H to O within 1.3.", "film's_making": "The film is modelled by 7 cubic, periodic and stoichiometric cells of 162 atoms, with no surface and no hydrogen of their own. A learned potential cooled each from a melt, at 10 K/ps from 1,900 to 700 K, at no pressure. 5 more of this film's cells were dropped for beginning to crystallise. r²SCAN relaxed the cells to zero pressure, though a cube keeps a shear stress of about 1 GPa, and aged them: it put a vacancy (neutral, and +2) or a proton at each O, or a hydride beside each metal atom, relaxed, undid that and relaxed again, and kept any form that was over 0.04 eV lower with no O–O or metal–metal bond. A wider search can still find lower ones. A sputtered or ALD film isn't made so, and its structure may differ.", "known_errors": "Against PySCF's r²SCAN with all electrons in 11 small molecules, the gradients at In, Ga and Zn were on average 10 to 12% too small with the usual potentials, and 2 to 4% with semicore ones, which free the next s and p shells. With either they were about 4% too small at O, and 3% too large at H. In four cells of amorphous InGaZnO₄, semicore potentials raised In's by 10%, Ga's by 9% and Zn's by 4%. No value here is corrected for that. In five defects' cells with the usual potentials, a cutoff of 600 eV or four k-points moved an element's in r²SCAN by under 1% on average. No larger cell was tried, and no second code has repeated a film.", "lab_check": "Against seven measured couplings of Zn, Ga and O in crystalline oxides and hydroxides, r²SCAN's median miss was 20%, which misses our bar of 15%, LAK's 20% and HSE06's 18%. r²SCAN's were 20 to 26% too small at three Ga, 43% at the one Zn, and up to 17% too large at three O. With semicore potentials, which we tried afterwards, its median miss was 18%. We found none at In or H, or in a film.", "series": "Quadrupole couplings: added H atoms in amorphous In–Zn oxide (In:Zn = 1:1)", "cell": {"name": "cell 3, site 139", "atoms_with_no_defect": "In36 Zn36 O90", "side_Å": 12.68, "film's_density_g/cm³": 6.32}, "charge": "−1", "hydrogen_is": "a hydroxyl", "atoms_within_4_Å_of_the_defect_or_described_below,_by_their_numbers_in_this_cell,_xyz_in_Å": "H 162: 0.00 0.00 0.00; O 110: 0.33 0.47 -0.80; O 78: -0.17 -0.49 1.67; O 111: -2.45 0.33 -0.43; In 25: -1.31 0.26 -2.20; In 22: 2.50 0.35 -0.58; Zn 59: -0.08 -2.45 1.05; In 2: -0.04 1.62 2.13; In 7: -2.39 -0.60 1.51; O 150: 2.43 1.22 1.33; O 151: -0.42 2.96 0.59; O 107: -0.72 -1.80 -2.39; O 86: -1.94 -2.38 0.43; O 154: 2.42 -0.97 -2.17; O 139: -2.26 1.52 2.03; In 35: -2.52 2.40 0.07; O 74: 3.17 -1.52 0.41; O 113: 0.88 -3.46 -0.25; In 14: 1.17 -2.81 -2.30; In 8: 1.15 2.16 -3.01; In 30: 0.13 -1.07 3.74; In 12: 1.29 3.67 -0.48; Zn 69: -2.14 -2.91 -1.59", "about_this_form": ["In r²SCAN this form's highest filled level lies over the conduction edge or within 0.3 eV of it, so in a larger cell the band may take its electrons.", "Its H is bonded as at charge +1, and metals nearby trap the two further electrons. Except in Ga-rich films with no In, such forms nearly always lie over their site's form at +1 in HSE06, even with the Fermi level at the conduction edge."], "nuclei": [{"nucleus": "²H of atom 162", "is": "a hydroxyl's H", "neighbours_(and_how_many_O_each_metal_has)": "nearest O at 0.986 and 1.74 Å; its O has In at 2.16 Å (6 O), In at 2.18 Å (5 O)", "C_Q_MHz": {"r²SCAN": 0.235, "LAK": 0.233, "HSE06": 0.236}, "η": {"r²SCAN": 0.07, "LAK": 0.07, "HSE06": 0.07}}, {"nucleus": "¹⁷O of atom 110", "is": "a hydroxyl's O", "neighbours_(and_how_many_O_each_metal_has)": "In at 2.16 Å (6 O), In at 2.18 Å (5 O); H at 0.986 Å", "from_the_defect_Å": 0.99, "in_the_perfect_film": "In at 2.12 Å (5 O), In at 2.25 Å (5 O), In at 2.30 Å (6 O), In at 2.33 Å (5 O)", "moved_from_there_Å": 1.33, "in_the_perfect_film_in_r²SCAN": {"C_Q_MHz": 2.37, "η": 0.89}, "C_Q_MHz": {"r²SCAN": 7.03, "LAK": 6.85, "HSE06": 7.23}, "η": {"r²SCAN": 0.47, "LAK": 0.58, "HSE06": 0.42}}, {"nucleus": "¹¹⁵In of atom 8", "is": "a metal with a share of the trapped electrons", "neighbours": "O at 2.05, 2.18 and 2.22 Å; nearest metal In at 2.95 Å", "from_the_defect_Å": 3.88, "in_the_perfect_film": "O at 2.00, 2.07, 2.12, 2.22 and 2.42 Å; nearest metal In at 3.19 Å", "moved_from_there_Å": 0.4, "s_electrons_gained_in_r²SCAN": 0.16, "in_the_perfect_film_in_r²SCAN": {"C_Q_MHz": -297, "η": 0.48}, "C_Q_MHz": {"r²SCAN": 242, "LAK": 252, "HSE06": 258}, "η": {"r²SCAN": 0.61, "LAK": 0.55, "HSE06": 0.6}}, {"nucleus": "¹¹⁵In of atom 12", "is": "a metal with a share of the trapped electrons", "neighbours": "O at 2.09, 2.10, 2.14 and 2.19 Å; nearest metal In at 2.95 Å", "from_the_defect_Å": 3.92, "in_the_perfect_film": "O at 2.07, 2.10, 2.12, 2.18 and 2.33 Å; nearest metal Zn at 3.03 Å", "moved_from_there_Å": 0.14, "s_electrons_gained_in_r²SCAN": 0.05, "in_the_perfect_film_in_r²SCAN": {"C_Q_MHz": 237, "η": 0.86}, "C_Q_MHz": {"r²SCAN": 265, "LAK": 258, "HSE06": 277}, "η": {"r²SCAN": 0.77, "LAK": 0.77, "HSE06": 0.78}}], "other_atoms_within_4_Å": {"columns": "the atom (and its neighbours), its distance from the defect in Å, C_Q in MHz in the perfect film in r²SCAN, the same here in r²SCAN, LAK and HSE06, and η here in r²SCAN", "rows": ["O 78 (In3Zn) 1.74 -2.97 2.61 2.43 2.68 0.93", "O 111 (In3Zn) 2.51 -3.02 2.58 2.44 2.72 0.77", "In 25 (6 O) 2.57 103 250 247 263 0.67", "In 22 (5 O) 2.59 -383 -296 -293 -310 0.51", "Zn 59 (4 O) 2.67 20.2 23.6 24.0 23.9 0.32", "In 2 (6 O, was 5 O) 2.67 -285 -290 -289 -307 0.75", "In 7 (6 O) 2.89 -121 138 137 145 0.94", "O 150 (In3Zn, was In2Zn) 3.03 2.21 1.82 1.68 1.96 0.41", "O 151 (In4) 3.05 1.77 -1.95 -1.75 2.00 0.99", "O 107 (In2Zn2) 3.08 3.57 4.13 3.91 4.30 0.44", "O 86 (InZn3) 3.10 2.38 -2.59 -2.48 -2.70 0.94", "O 154 (In3Zn) 3.39 2.28 2.17 2.01 2.34 0.32", "O 139 (In3Zn) 3.40 -1.88 -1.69 -1.61 -1.75 0.88", "In 35 (6 O) 3.48 155 176 173 184 0.76", "O 74 (In3Zn) 3.54 3.84 4.14 3.86 4.40 0.69", "O 113 (In3Zn) 3.58 -1.18 -1.22 -1.18 -1.22 0.81", "In 14 (6 O) 3.81 122 130 127 138 0.37", "In 30 (6 O) 3.89 -161 -136 -135 -144 0.59", "Zn 69 (5 O, was 4 O) 3.95 13.3 10.7 11.0 11.0 0.55"]}, "run_times": ["r²SCAN ground state, with core levels and field gradients, in VASP, 2 runs (162 to 163 atoms): 647 to 818 s each on 16 vCPUs (AMD EPYC).", "LAK ground state, with core levels and field gradients, in VASP (163 atoms): 792 s on 16 vCPUs (Intel Xeon).", "HSE06 ground state, with core levels and field gradients, in VASP (163 atoms): 2,391 s on 16 vCPUs (Intel Xeon)."]}